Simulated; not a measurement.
{"formula": "Ca2FeAl2Si4BO16", "space_group": "P-1", "property": "Bader charges", "method": {"name": "r²SCAN+U (U = 2.5 eV on Fe), with Bader's analysis of the density", "program": "our DFT code", "known_error": "In our tests on over 100 crystals, our DFT code's and VASP's mean charges of an element differed by 0.01 e in the median, and by about 0.3 e at most, in perchlorates, where our DFT code's match a calculation with all the electrons."}, "notes": ["Sites are numbered by element in the order of the structure's list, and are given only where an element's atoms differ by 0.05 e or more.", "A Bader charge is not an oxidation state: in a salt it's usually smaller, and in an alloy it also counts how the atoms share the space.", "Our own script averages the atoms' charges, and gives any maximum of the density on a bond between two like atoms of a non-metal or metalloid to those atoms.", "The remaining notes are on the crystal's structure and ground state.", "In our tests on oxides, the gap in r²SCAN with a U missed measured ones by 0.5 eV on average, and was about as often too wide as too narrow.", "r²SCAN+U can choose the wrong magnetic order, or give one to a crystal that really has none."], "caution": "The crystal's structure or ground state is in some doubt; see the notes after the results.", "structure": {"cell": {"a": 7.193, "b": 8.987, "c": 9.006, "alpha": 87.97, "beta": 77.21, "gamma": 81.17}, "sites": [["Ca", "2i", 0.1718, 0.4007, 0.0927], ["Ca", "2i", 0.2358, 0.8816, 0.6738], ["Fe", "2i", 0.232, 0.6229, 0.3825], ["Al", "2i", 0.0555, 0.2391, 0.8136], ["Al", "2i", 0.3418, 0.0861, 0.9424], ["Si", "2i", 0.2115, 0.2714, 0.4474], ["Si", "2i", 0.2181, 0.9806, 0.2736], ["Si", "2i", 0.2967, 0.5115, 0.7329], ["Si", "2i", 0.3507, 0.7363, 0.9828], ["B", "2i", 0.4659, 0.2111, 0.6299], ["O", "2i", 0.0215, 0.933, 0.2513], ["O", "2i", 0.0486, 0.3113, 0.6026], ["O", "2i", 0.1015, 0.1908, 0.9983], ["O", "2i", 0.1213, 0.4381, 0.8358], ["O", "2i", 0.1375, 0.1421, 0.3625], ["O", "2i", 0.2092, 0.6737, 0.1366], ["O", "2i", 0.2302, 0.4178, 0.3394], ["O", "2i", 0.2294, 0.6221, 0.6013], ["O", "2i", 0.2805, 0.8939, 0.9076], ["O", "2i", 0.3205, 0.8551, 0.3856], ["O", "2i", 0.3299, 0.1442, 0.7383], ["O", "2i", 0.3734, 0.6103, 0.8477], ["O", "2i", 0.386, 0.0044, 0.13], ["O", "2i", 0.4246, 0.2016, 0.4778], ["O", "2i", 0.4434, 0.2633, 0.9785], ["O", "2i", 0.4745, 0.376, 0.6619]], "relaxed_in": "r²SCAN+U (U = 2.5 eV on Fe)", "starting_structure": "a calculated one from the Alexandria database"}, "values": {"mean_charges_e": {"Ca": 1.64, "Fe": 1.99, "Al": 2.6, "Si": 3.33, "B": 2.44, "O": -1.64}, "charges_of_unlike_sites_e": {"O1": -1.66, "O2": -1.58, "O3": -1.64, "O4": -1.66, "O5": -1.7, "O6": -1.64, "O7": -1.51, "O8": -1.54, "O9": -1.64, "O10": -1.63, "O11": -1.68, "O12": -1.71, "O13": -1.71, "O14": -1.66, "O15": -1.66, "O16": -1.6}, "mean_basin_volumes_Å3": {"Ca": 12.3, "Fe": 8.2, "Al": 3.2, "Si": 2.8, "B": 1.2, "O": 14.3}}, "ground_state": {"method": "r²SCAN+U", "program": "our DFT code", "energy_above_hull_meV_per_atom": 55, "magnetic_order": "ferromagnetic", "kind_of_order_is_decided_in_this_method": false}, "notes_on_the_results": {"notes": ["The remaining notes are on the crystal's structure and ground state.", "The magnetic order is undecided, since the lowest states are too close to rank with confidence."]}, "run_times": {"this_property": ["Our DFT code, r²SCAN+U single point with Bader charges (52 atoms, 80 k-points, spin-polarised): 3.0 min on 16 vCPUs (AMD EPYC)."]}}